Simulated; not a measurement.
{"formula": "NdPt", "space_group": "Cmcm", "property": "plasma frequency and Fermi velocity", "method": {"name": "r²SCAN", "program": "Our DFT code and BoltzTraP2 26.3.1", "known_error": "In our tests on 28 metals, its plasma frequencies missed the measured ones by 13% in the median and were mostly too high, most of all in the magnets Fe and FeSn, at 1.7 and 2.6 times the measured."}, "notes": ["BoltzTraP2 interpolated the bands from 369 irreducible k-points. The sums over the Fermi surface are at 300 K, without spin–orbit coupling. The plasma frequency is Drude's, unscreened. All electrons are taken to have one mean free path λ, which isn't calculated. Correlations that make electrons heavier are left out.", "The remaining notes are on the crystal's structure and ground state.", "A real form can lie above another if it is made at high pressure or temperature. DFT can also misrank two forms, as r²SCAN puts rutile above anatase, and hcp Co above bcc.", "Nd is calculated as trivalent, with its 4f electrons held in the core, so their moment and levels are left out. Its PAW file is pslibrary's, regenerated with an added f projector that was set by agreement with VASP.", "The ground state's values with spin–orbit coupling are our DFT code's without it, plus the changes that VASP finds in r²SCAN, since our DFT code can't add it with our PAW files that hold 4f electrons in the core."], "caution": "The crystal's structure or ground state is in some doubt; see the notes after the results.", "structure": {"cell": {"a": 3.915, "b": 10.852, "c": 4.538}, "sites": [["Nd", "4c", 0, 0.1372, 0.25], ["Pt", "4c", 0, 0.4124, 0.25]], "relaxed_in": "r²SCAN", "starting_structure": "a measured one from the Crystallography Open Database"}, "values": {"plasma_frequency_eV": 5.25, "rms_fermi_velocity_1e5_m_per_s": 6.39, "resistivity_times_mean_free_path_1e-16_ohm_m2": 11.8, "lowest_plasma_frequency_eV": 4.09, "highest_plasma_frequency_eV": 6.07, "resistivity_times_mean_free_path_along_best_axis_1e-16_ohm_m2": 8.95, "resistivity_times_mean_free_path_along_worst_axis_1e-16_ohm_m2": 19.0}, "ground_state": {"method": "r²SCAN", "program": "our DFT code", "energy_above_hull_meV_per_atom": 6, "magnetic_order_without_4f_moments": "none"}, "notes_on_the_results": {"notes": ["The plasma frequency is 6.07 eV along c, 5.38 along a and 4.09 along b, with a root mean square of 5.25.", "The resistivity times λ is 8.95 × 10⁻¹⁶ Ω m² along c, 11.2 along a and 19.0 along b, with a harmonic mean of 11.8.", "The remaining notes are on the crystal's structure and ground state.", "The crystal lies 6 meV per atom above another structure of this formula, one from the Materials Project in space group Pnma."]}, "run_times": {"this_property": ["Our DFT code, r²SCAN single point with band energies, 3 runs (4 atoms, 480 k-points): from 21 s (bands at 136 k-points) to 35 s (bands at 320 k-points) on 4 vCPUs, summing to 87 s.", "BoltzTraP2, band interpolation and Boltzmann transport, 2 runs (4 atoms): 5 s (3 bands, 136 irreducible k-points) and 6 s (4 bands, 369 irreducible k-points) on 4 vCPUs (Intel Xeon).", "Together these used 6.5 vCPU-minutes."]}}